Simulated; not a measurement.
{"material": "amorphous SiO₂/largely crystalline HfO₂ with an oxide layer of 50% Ac and 50% P", "family": "dipole layers between amorphous silica and largely crystalline hafnia", "design": {"dopant": "P", "codopant": "Ac", "share": 50}, "added_cations_1e14_per_cm2": {"Ac": 3.63, "P": 3.63}, "method": "Learned potentials made this structure. NEP89 quenched the two films, and PET-MAD relaxed them, and then, with every mass set to 25 u, melted the middle of the stack at 5000 K, held it at 3200 K for 4.5 ps, cooled it to 1400 K in 9 ps and then to 100 K, and relaxed it. r²SCAN at 500 eV (PAW, Γ point, dipole correction) then relaxed it for up to 12 steps, towards 0.12 eV/Å. Atoms tagged 0 stayed where the potentials put them, and those tagged 2 moved as one body. The undoped stacks' and crystalline oxides' values were calculated beforehand in the DFT code, with the same PAW files. A threshold shift is the vacuum step of a blank, which is the same stack with a layer of HfO₂, less this stack's. In trials with P alone, no chain of bonds joined the silica to the hafnia in 3 of 16 cells. The shift of such a cell is that of two separate faces with the oxide between them, and not of a bonded gate stack.", "check_against_measurements": "This method missed its check: for six elements, differences between mean shifts were 0.32 V off, where 0.25 was allowed and predicting no change gives 0.44. That supports a large change's direction, and not its size. The other quantities are unchecked. No measured shift was compared for Ac. No measured shift was compared for P.", "limits": "There is no silicon channel, gate metal or fixed charge, and the layer was put at the interface by hand. The potentials have no explicit long-range electrostatics. PET-MAD's energies favour large dipoles more than r²SCAN's do, so it probably exaggerates differences between layers. The slab's free faces can set its gap. The melt's height is fixed by an assumed volume for each oxide, which the added thickness mostly repeats.", "note": "This is one small glass. Its step scatters from glass to glass by 0.6 to 1.2 V, depending on the layer, so only the mean of many is a prediction. A state's shares are as the DFT code divides it among the atoms, and another division would give other shares.", "zero_of_the_shifts": "The blank only adds HfO₂ to HfO₂, which should shift nothing, yet its vacuum step lies 0.26 ± 0.05 V from that of the stack with no layer, for an unknown cause. So the zero of these shifts is unsure by about that much, and those from the blank were mostly more negative than the measured ones.", "threshold_shift_of_all_cells_V": {"mean": -0.328, "standard_error": 0.091, "cells": 127, "mean_from_the_stack_with_no_layer": -0.067}, "r2SCAN": {"vacuum_step_hafnia_less_silica_eV": 0.178, "slab_gap_eV": 3.971, "highest_filled_state_shares": {"Si": 0.0, "O": 0.95, "Hf": 0.05, "P": 0.0, "Ac": 0.0}, "lowest_empty_state_shares": {"Si": 0.25, "O": 0.7, "Hf": 0.01, "P": 0.0, "Ac": 0.05}, "threshold_shift_V": -2.32, "largest_force_left_eV_per_angstrom": 0.088, "dopants": {"Ac": {"effective_coordination_number": 5.74, "oxygen_bond_angstrom": 2.566, "share_of_its_oxygens_on_Si": 0.33, "share_of_its_oxygens_on_Hf": 0.57}, "P": {"effective_coordination_number": 3.97, "oxygen_bond_angstrom": 1.534, "share_of_its_oxygens_on_Si": 0.12, "share_of_its_oxygens_on_Hf": 0.62}}, "Si_O_Si_bridges": 43, "oxygens_on_one_Si": 10, "O_O_bonds": 0}, "structure_from_the_learned_potentials": {"cell_angstrom": [10.5, 10.5, 30.0], "elements": "Si Si O O O Si O Si Si O O Si O O Si O O O O O O Si O O Si Si Si Si O O O Si O O O O Si O Si O O O O O Si O O O Si O O Si O Si O O Si O O O Si O Si O O O O O Si O Si O Hf O Hf O O O O O O O O O Hf Hf Hf Hf O O O O O O O Hf Hf Hf O O O O O Hf Hf O O O O Hf O Hf O O O Hf O Hf Hf O Hf O O Hf O O O O Hf Hf Hf O Hf O O O O O Hf O Hf O O O O O P O P O O O O Ac Ac O O O P Ac O O O O O Ac O P", "tags": "110100111011100001001011010000100110001000000011011111000101111100111011111111111121212121222112112221222221222212122122121212212121112121111222111111111111111111111111", "positions_angstrom": [[1.008, 4.757, 11.02], [5.64, 7.492, 9.425], [6.332, 1.3, 5.143], [6.344, 2.881, 12.927], [5.314, 8.679, 8.35], [4.929, 1.329, 5.996], [4.84, 2.615, 10.817], [8.348, 5.014, 10.223], [9.425, 0.215, 11.746], [9.841, 3.925, 6.87], [4.508, 4.77, 12.319], [7.197, 1.541, 13.28], [1.244, 3.199, 11.365], [1.359, 10.039, 5.389], [8.41, 9.022, 7.337], [3.289, 8.158, 5.57], [5.456, 6.79, 6.366], [6.936, 4.644, 11.093], [3.045, 9.826, 7.582], [9.927, 9.384, 6.908], [4.396, 6.573, 9.967], [8.284, 3.799, 7.331], [2.451, 1.379, 10.203], [8.131, 7.732, 13.877], [10.483, 0.13, 6.034], [8.9, 8.161, 15.202], [7.74, 1.018, 5.917], [6.879, 6.454, 7.06], [4.402, 2.863, 6.076], [0.426, 1.409, 6.905], [10.316, 0.977, 10.593], [3.821, 6.833, 6.349], [3.861, 0.31, 5.306], [7.652, 4.939, 16.867], [0.574, 4.7, 15.438], [8.003, 7.577, 6.732], [0.567, 2.962, 7.296], [3.082, 6.84, 7.827], [0.977, 2.059, 10.241], [7.867, 2.301, 6.904], [8.279, 9.181, 8.929], [9.19, 0.723, 5.163], [6.716, 6.516, 8.68], [3.444, 5.372, 5.722], [4.472, 10.071, 8.356], [1.948, 3.514, 6.722], [8.113, 1.792, 14.563], [4.499, 0.032, 9.929], [2.856, 9.693, 5.952], [8.592, 6.684, 10.218], [9.869, 4.767, 10.837], [3.295, 5.755, 9.002], [6.525, 8.107, 10.684], [4.483, 0.168, 13.915], [8.104, 3.951, 8.923], [0.556, 2.949, 8.914], [3.469, 4.04, 6.672], [8.903, 9.749, 15.427], [7.447, 10.14, 6.699], [6.117, 0.39, 13.761], [5.665, 3.719, 11.731], [10.235, 0.168, 13.114], [3.112, 5.21, 13.153], [1.769, 5.514, 12.258], [3.98, 4.497, 8.177], [5.157, 0.792, 7.53], [1.923, 5.338, 9.756], [8.021, 1.047, 11.964], [3.92, 1.226, 10.9], [7.414, 4.981, 6.636], [8.18, 8.262, 10.284], [8.984, 9.178, 11.328], [7.544, 6.599, 20.756], [1.145, 0.19, 15.969], [7.518, 1.697, 20.653], [0.848, 10.246, 20.661], [5.917, 5.59, 20.735], [7.719, 7.642, 16.4], [4.08, 4.274, 19.362], [2.249, 3.059, 16.387], [5.843, 2.672, 21.164], [0.69, 8.06, 19.178], [2.395, 9.585, 24.849], [2.173, 1.104, 18.989], [2.393, 2.9, 23.323], [3.777, 4.374, 17.441], [5.893, 8.149, 23.329], [9.672, 9.473, 19.842], [4.143, 6.746, 22.843], [7.803, 10.209, 20.343], [9.395, 9.581, 24.854], [7.643, 9.268, 23.036], [2.393, 1.524, 24.796], [6.174, 8.183, 21.234], [2.709, 3.988, 14.176], [4.145, 0.235, 24.42], [2.516, 9.34, 19.618], [10.008, 0.849, 14.969], [2.394, 6.775, 24.798], [0.644, 9.268, 23.033], [0.646, 6.747, 22.842], [8.049, 2.55, 18.734], [0.643, 4.018, 23.03], [5.894, 2.901, 23.323], [7.645, 0.234, 24.422], [2.391, 4.333, 24.85], [7.642, 6.748, 22.842], [2.48, 2.628, 21.135], [4.142, 1.497, 22.839], [7.644, 5.484, 24.422], [0.646, 1.496, 22.838], [9.394, 2.9, 23.323], [0.773, 2.434, 14.417], [5.895, 4.329, 24.852], [5.975, 1.028, 19.279], [4.143, 5.484, 24.424], [7.645, 1.496, 22.839], [3.992, 6.27, 20.645], [0.644, 5.484, 24.421], [9.394, 6.771, 24.796], [0.79, 1.756, 20.597], [4.144, 4.019, 23.035], [2.36, 7.962, 21.215], [9.394, 8.15, 23.327], [4.06, 10.423, 20.362], [4.147, 9.271, 23.032], [9.394, 1.52, 24.792], [0.024, 3.268, 18.637], [2.395, 8.151, 23.326], [5.717, 9.442, 19.763], [0.645, 0.235, 24.419], [3.0, 9.48, 17.586], [4.186, 2.142, 19.962], [2.117, 5.509, 20.444], [5.893, 9.578, 24.857], [2.384, 5.818, 17.205], [9.394, 4.331, 24.85], [4.201, 2.208, 17.849], [2.676, 0.911, 16.978], [9.404, 2.455, 21.163], [0.633, 6.692, 20.737], [5.895, 1.519, 24.79], [7.644, 4.019, 23.033], [5.891, 6.77, 24.798], [3.493, 6.506, 13.998], [4.271, 9.079, 14.082], [9.485, 2.222, 18.239], [6.38, 5.61, 14.776], [7.569, 8.426, 17.71], [5.211, 5.888, 17.002], [9.364, 5.823, 19.971], [9.336, 8.054, 21.213], [9.358, 1.98, 16.75], [5.886, 7.396, 13.351], [2.346, 7.767, 15.871], [4.202, 7.921, 19.448], [9.917, 0.938, 18.988], [7.175, 7.527, 18.891], [1.497, 3.558, 15.097], [6.426, 1.506, 16.806], [4.093, 0.872, 15.349], [3.874, 0.755, 12.475], [10.284, 7.451, 15.713], [8.932, 9.029, 18.002], [5.55, 3.697, 16.211], [9.988, 5.555, 17.449], [6.441, 9.472, 17.659], [6.291, 5.094, 16.195]]}, "structure_after_r2SCAN": {"cell_angstrom": [10.5, 10.5, 30.0], "elements": "Si Si O O O Si O Si Si O O Si O O Si O O O O O O Si O O Si Si Si Si O O O Si O O O O Si O Si O O O O O Si O O O Si O O Si O Si O O Si O O O Si O Si O O O O O Si O Si O Hf O Hf O O O O O O O O O Hf Hf Hf Hf O O O O O O O Hf Hf Hf O O O O O Hf Hf O O O O Hf O Hf O O O Hf O Hf Hf O Hf O O Hf O O O O Hf Hf Hf O Hf O O O O O Hf O Hf O O O O O P O P O O O O Ac Ac O O O P Ac O O O O O Ac O P", "tags": "110100111011100001001011010000100110001000000011011111000101111100111011111111111121212121222112112221222221222212122122121212212121112121111222111111111111111111111111", "positions_angstrom": [[1.052, 4.718, 11.009], [5.665, 7.503, 9.428], [6.332, 1.3, 5.143], [6.462, 2.747, 12.737], [5.314, 8.679, 8.35], [4.929, 1.329, 5.996], [4.961, 2.61, 10.65], [8.41, 4.997, 10.214], [9.593, 0.117, 11.579], [9.841, 3.925, 6.87], [4.605, 4.715, 12.152], [7.324, 1.399, 13.046], [1.27, 3.15, 11.333], [1.359, 10.039, 5.389], [8.41, 9.022, 7.337], [3.289, 8.158, 5.57], [5.456, 6.79, 6.366], [7.018, 4.657, 11.068], [3.045, 9.826, 7.582], [9.927, 9.384, 6.908], [4.409, 6.593, 9.953], [8.284, 3.799, 7.331], [2.567, 1.463, 10.05], [8.293, 7.696, 13.522], [10.483, 0.13, 6.034], [9.066, 8.092, 14.849], [7.74, 1.018, 5.917], [6.879, 6.454, 7.06], [4.402, 2.863, 6.076], [0.426, 1.409, 6.905], [10.469, 0.867, 10.411], [3.821, 6.833, 6.349], [3.861, 0.31, 5.306], [7.779, 4.706, 16.516], [0.775, 4.647, 15.117], [8.003, 7.577, 6.732], [0.567, 2.962, 7.296], [3.082, 6.84, 7.827], [1.059, 2.035, 10.179], [7.867, 2.301, 6.904], [8.279, 9.181, 8.929], [9.19, 0.723, 5.163], [6.716, 6.516, 8.68], [3.444, 5.372, 5.722], [4.472, 10.071, 8.356], [1.948, 3.514, 6.722], [8.256, 1.658, 14.31], [4.535, 0.001, 9.919], [2.856, 9.693, 5.952], [8.659, 6.649, 10.108], [9.919, 4.75, 10.833], [3.31, 5.76, 9.006], [6.596, 8.094, 10.664], [4.59, 0.159, 13.733], [8.104, 3.951, 8.923], [0.556, 2.949, 8.914], [3.469, 4.04, 6.672], [9.062, 9.674, 15.131], [7.447, 10.14, 6.699], [6.231, 0.225, 13.44], [5.771, 3.676, 11.626], [10.457, 0.113, 12.904], [3.252, 5.153, 13.028], [1.865, 5.474, 12.201], [3.98, 4.497, 8.177], [5.157, 0.792, 7.53], [1.935, 5.311, 9.719], [8.174, 0.926, 11.738], [3.999, 1.274, 10.808], [7.414, 4.981, 6.636], [8.254, 8.215, 10.254], [9.2, 9.066, 11.213], [7.822, 6.555, 20.428], [1.347, 0.097, 15.736], [7.789, 1.621, 20.337], [1.075, 10.188, 20.35], [6.209, 5.542, 20.434], [7.909, 7.538, 16.064], [4.344, 4.284, 19.089], [2.396, 2.994, 16.166], [6.132, 2.634, 20.84], [0.978, 8.024, 18.819], [2.677, 9.54, 24.514], [2.374, 1.039, 18.7], [2.674, 2.855, 22.988], [3.945, 4.366, 17.175], [6.174, 8.104, 22.994], [9.942, 9.403, 19.482], [4.425, 6.701, 22.508], [8.082, 10.145, 19.986], [9.676, 9.536, 24.518], [7.924, 9.223, 22.701], [2.674, 1.479, 24.46], [6.444, 8.146, 20.901], [2.916, 3.859, 13.962], [4.427, 0.19, 24.085], [2.769, 9.31, 19.315], [10.207, 0.767, 14.765], [2.675, 6.73, 24.463], [0.925, 9.223, 22.698], [0.928, 6.702, 22.507], [8.301, 2.511, 18.458], [0.925, 3.973, 22.695], [6.175, 2.856, 22.988], [7.926, 0.189, 24.086], [2.672, 4.288, 24.514], [7.923, 6.703, 22.507], [2.744, 2.57, 20.814], [4.424, 1.452, 22.504], [7.925, 5.439, 24.087], [0.927, 1.451, 22.502], [9.675, 2.855, 22.988], [0.95, 2.347, 14.187], [6.176, 4.284, 24.517], [6.236, 0.976, 18.975], [4.424, 5.439, 24.089], [7.926, 1.451, 22.503], [4.282, 6.213, 20.327], [0.926, 5.439, 24.086], [9.675, 6.726, 24.461], [1.05, 1.697, 20.282], [4.425, 3.974, 22.7], [2.623, 7.938, 20.89], [9.675, 8.105, 22.992], [4.319, 10.388, 20.044], [4.428, 9.226, 22.697], [9.675, 1.475, 24.456], [0.26, 3.229, 18.298], [2.676, 8.106, 22.991], [5.96, 9.38, 19.42], [0.926, 0.19, 24.084], [3.285, 9.479, 17.305], [4.467, 2.108, 19.69], [2.405, 5.46, 20.227], [6.174, 9.533, 24.522], [2.552, 5.755, 16.968], [9.676, 4.286, 24.515], [4.403, 2.186, 17.617], [2.895, 0.89, 16.734], [9.672, 2.403, 20.838], [0.921, 6.652, 20.398], [6.176, 1.474, 24.455], [7.926, 3.974, 22.698], [6.172, 6.725, 24.463], [3.65, 6.441, 13.864], [4.239, 9.098, 13.904], [9.724, 2.178, 17.946], [6.563, 5.499, 14.443], [7.794, 8.342, 17.371], [5.427, 5.825, 16.694], [9.638, 5.784, 19.652], [9.624, 8.013, 20.877], [9.553, 1.934, 16.458], [5.968, 7.421, 13.237], [2.449, 7.821, 15.618], [4.465, 7.879, 19.135], [10.17, 0.881, 18.656], [7.401, 7.441, 18.547], [1.676, 3.475, 14.862], [6.67, 1.539, 16.536], [4.336, 0.91, 15.152], [3.914, 0.845, 12.374], [10.443, 7.386, 15.336], [9.181, 8.893, 17.655], [5.602, 3.632, 15.83], [10.109, 5.508, 17.09], [6.687, 9.407, 17.318], [6.428, 4.971, 15.853]]}, "run_times": ["melt and quench of 2 cells with the learned potential PET-MAD, 64 runs (168 atoms): 2,144 to 7,727 s each on 4 vCPUs (AMD EPYC, Intel Xeon).", "r²SCAN relaxation, 127 runs (168 atoms): 392 to 2,006 s each on 16 vCPUs (AMD EPYC, Intel Xeon).", "HSE06 single point, 4 runs (168 atoms): 931 to 1,715 s each on 16 vCPUs (AMD EPYC, Intel Xeon)."]}